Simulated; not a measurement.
{"formula": "Pt3Cu3Zn2", "space_group": "Pmmm", "property": "plasma frequency and Fermi velocity", "method": {"name": "r²SCAN", "program": "The DFT code and BoltzTraP2 26.3.1", "known_error": "In our tests on 28 metals, its plasma frequencies missed the measured ones by 13% in the median and were mostly too high, most of all in the magnets Fe and FeSn, at 1.7 and 2.6 times the measured."}, "notes": ["BoltzTraP2 interpolated the bands from 2100 irreducible k-points. The sums over the Fermi surface are at 300 K, without spin–orbit coupling. The plasma frequency is Drude's, unscreened. All electrons are taken to have one mean free path λ, which isn't calculated. Correlations that make electrons heavier are left out."], "structure": {"cell": {"a": 3.846, "b": 3.923, "c": 7.107}, "sites": [["Pt", "1a", 0, 0, 0], ["Pt", "1c", 0, 0, 0.5], ["Pt", "1f", 0.5, 0.5, 0], ["Cu", "1h", 0.5, 0.5, 0.5], ["Cu", "2r", 0, 0.5, 0.2556], ["Zn", "2s", 0.5, 0, 0.2516]], "relaxed_in": "r²SCAN", "starting_structure": "a calculated one from the Alexandria database"}, "values": {"plasma_frequency_eV": 6.07, "rms_fermi_velocity_1e5_m_per_s": 8.44, "resistivity_times_mean_free_path_1e-16_ohm_m2": 11.7, "lowest_plasma_frequency_eV": 5.5, "highest_plasma_frequency_eV": 6.34, "resistivity_times_mean_free_path_along_best_axis_1e-16_ohm_m2": 10.8, "resistivity_times_mean_free_path_along_worst_axis_1e-16_ohm_m2": 13.8}, "ground_state": {"method": "r²SCAN", "program": "dft", "energy_above_hull_meV_per_atom": 27, "magnetic_order": "none"}, "notes_on_the_results": {"notes": ["The plasma frequency is 6.34 eV along c, 6.33 along a and 5.50 along b, with a root mean square of 6.07. On their own k-mesh, these sums have 0.27 states per eV and atom at the Fermi level.", "The resistivity times λ is 10.8 × 10⁻¹⁶ Ω m² along a, 10.8 along c and 13.8 along b, with a harmonic mean of 11.7."]}, "run_times": {"this_property": ["r²SCAN single point with band energies (8 atoms, 392 k-points, bands at 135 k-points): 22 s on 4 vCPUs (AMD EPYC).", "r²SCAN single point with band energies, 7 runs (8 atoms, 392 k-points): from 8 s (bands at 336 k-points) to 17 s (bands at 1,050 k-points) on 16 vCPUs (AMD EPYC), summing to 92 s.", "BoltzTraP2, band interpolation and Boltzmann transport, 4 runs (8 atoms, 6 bands): from 19 s (135 irreducible k-points) to 49 s (2,100 irreducible k-points) on 4 vCPUs (AMD EPYC), summing to 1.8 min.", "Together these used 33 vCPU-minutes."]}}